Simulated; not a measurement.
{"material": "amorphous Si₀.₆Ga₀.₄O₁.₈ on monolayer MoS₂", "family": "amorphous insulators on monolayer channels", "design": {"channel": "MoS2", "host": "Si", "guest": "Ga", "share": 0.4, "nitrogen": 0}, "what": "one periodic stack of amorphous Si₀.₆Ga₀.₄O₁.₈ and monolayer MoS₂, with two interfaces", "formula": "Ga18Mo12H8O85S24Si27", "method": "A stack is periodic, with one perfect trigonal prismatic sheet of 12 formula units between the two faces of a film of the insulator. The film was melted and quenched alone by the learned potential PET-MAD, with every mass set to 25 u, and four hydrogens on each face, which extra anions balance (two H₂O in an oxide). Restraints kept it within 21 Å, the anions apart, and each hydrogen on an anion near its face. That potential, with D3's dispersion, laid the sheet on the film and set the stack's height. Then r²SCAN+rVV10 relaxed its atoms for up to about eight steps at Γ, and r²SCAN at one other k-point lined up the sheet and the film's middle by the potentials at their atoms. The insulator's edges are medians over 6 cells of the glass alone, which PET-MAD quenched and r²SCAN relaxed. They are from PBE0 with 1/ε∞ of exact exchange, in one snapshot of PET-MAD's zero-point and 300 K vibrations. The sheet is cut from the 2H crystal, as r²SCAN+rVV10 relaxes that. Its edges are the free sheet's in HSE06, each moved as spin–orbit coupling moves r²SCAN's. The code is our DFT code, but for the crystal, the spin–orbit shifts and the glass's ε∞, which are VASP's.", "check_against_measurements": {"summary": "This method failed its check, against 20 barriers for holes by photoemission on MoS₂ and WS₂ of one or more layers. A change of insulator was 1.31 eV off (root mean square), where 0.5 was allowed and predicting no change gives 1.28. The values were 1.0 eV off, and the worst, one each of TiO₂ and ZnO, 2.5 eV. Three changes of channel on silica were 0.95 eV off, against 0.57. Six conduction edges by internal photoemission were from 0.4 eV too low to 1.4 eV too high. These figures are from before hydrogen was tethered to the anions in the melt. The channel's gap, which the barrier for electrons subtracts, is unchecked, as are the density, the permittivity and the bonds.", "properties": {}}, "caveats": ["The barriers rest on the dipoles of the film's faces, which the potential and the assumed amount of hydrogen set, and the standard errors leave that out. The potential feels no long-range field, and nothing keeps a film unpolarised. So a stack's barriers are for the film's middle, between faces whose own can differ by 2 eV. An insulator that is grown on a sheet may meet it quite differently, and its screening of the sheet's gap isn't included.", "A stack has a gap if r²SCAN gives it over 0.3 eV at its one k-point. The others are averaged in, and the mean is unsound if they are the majority.", "By our own rule, a cell is partly crystallised if its cations' strongest Bragg peak is over half a perfect crystal's. Glassy ones have 0.15 to 0.4 of it, and some lie between.", "The hybrid's gaps of these glasses can miss those of real films by about 2 eV either way. Silica's is 9.9 eV against a measured 8.9 (Afanas'ev and Stesmans, 2000).", "The quick quench leaves defects in some films, such as molecules of water, or silicon with under four anions."], "against_photoemission": "This very pair wasn't compared. In the check's SiO₂ on monolayer MoS₂, the insulator's conduction edge over the channel's valence edge is 1.41 eV above one group's measured value. In the check's SiO₂ on multilayer MoS₂, the insulator's conduction edge over the channel's valence edge is 0.97 eV above one group's measured value. This design may miss by another amount.", "this_stack": {"electron_barrier_ev": 1.512, "hole_barrier_ev": 3.716, "r2scan_gap_at_one_k_point_ev": 2.14}, "mean_of_all_stacks": {"electron_barrier_ev": 1.469, "hole_barrier_ev": 3.758, "percent_with_a_gap": 100.0}, "partly_crystallised": false, "strongest_bragg_peak_of_the_cations": 0.217, "closest_pair_across_without_hydrogen": {"atoms": "S–O", "angstrom": 2.85}, "hydrogens_on_no_anion": 0, "oxygens_with_two_or_more_hydrogens": 0, "silicons_with_under_four_anions": 0, "quench_ps": 14.4, "structure_from_learned_potential": {"lattice_angstrom": [[11.0, 0.0, 0.0], [-5.5, 9.526, 0.0], [0.0, 0.0, 27.011]], "sites_fractional": [["Mo", 0.1733, 0.6815, 0.0493], ["S", 0.8399, 0.3514, 0.9932], ["S", 0.8396, 0.3475, 0.1072], ["Mo", 0.3389, 0.0139, 0.0491], ["S", 0.006, 0.681, 0.9923], ["S", 0.0084, 0.6827, 0.1072], ["Mo", 0.1731, 0.1806, 0.0497], ["S", 0.8393, 0.847, 0.9918], ["S", 0.8393, 0.8482, 0.1069], ["Mo", 0.3396, 0.5141, 0.0494], ["S", 0.0076, 0.1811, 0.9922], ["S", 0.006, 0.1807, 0.107], ["Mo", 0.5053, 0.847, 0.0491], ["S", 0.1731, 0.5144, 0.9919], ["S", 0.1737, 0.5153, 0.1069], ["Mo", 0.5055, 0.3468, 0.0497], ["S", 0.1723, 0.0143, 0.9921], ["S", 0.1731, 0.0143, 0.1071], ["Mo", 0.6724, 0.6807, 0.0496], ["S", 0.3392, 0.3472, 0.9921], ["S", 0.3392, 0.3479, 0.1073], ["Mo", 0.84, 0.0142, 0.049], ["S", 0.5061, 0.6802, 0.9918], ["S", 0.5055, 0.6809, 0.1069], ["Mo", 0.6719, 0.1818, 0.049], ["S", 0.3392, 0.8474, 0.9916], ["S", 0.3395, 0.8482, 0.1068], ["Mo", 0.8402, 0.5161, 0.0505], ["S", 0.5054, 0.181, 0.9915], ["S", 0.5047, 0.1796, 0.1067], ["Mo", 0.0064, 0.8477, 0.0496], ["S", 0.6733, 0.5142, 0.9924], ["S", 0.6719, 0.5145, 0.1077], ["Mo", 0.0069, 0.348, 0.0496], ["S", 0.6722, 0.0141, 0.9917], ["S", 0.6733, 0.0166, 0.1055], ["Si", 0.5087, 0.3774, 0.6471], ["O", 0.9418, 0.4594, 0.7767], ["O", 0.0779, 0.2986, 0.6598], ["Ga", 0.7583, 0.8542, 0.4174], ["O", 0.2091, 0.8862, 0.6865], ["Si", 0.1904, 0.2644, 0.6901], ["O", 0.0864, 0.1978, 0.457], ["O", 0.4012, 0.1194, 0.2414], ["Si", 0.7112, 0.656, 0.8202], ["O", 0.6313, 0.8946, 0.7567], ["Si", 0.4344, 0.7304, 0.6169], ["O", 0.57, 0.7314, 0.3985], ["O", 0.0241, 0.9076, 0.6113], ["Ga", 0.9131, 0.6806, 0.3791], ["Si", 0.0112, 0.6056, 0.7482], ["O", 0.7298, 0.9925, 0.8476], ["O", 0.5768, 0.2556, 0.3168], ["O", 0.1478, 0.2787, 0.3438], ["O", 0.8906, 0.2246, 0.7317], ["Si", 0.2615, 0.1236, 0.8276], ["O", 0.2292, 0.5273, 0.8144], ["Si", 0.8226, 0.3001, 0.7644], ["O", 0.9808, 0.0319, 0.5376], ["Si", 0.5099, 0.3577, 0.4818], ["O", 0.6636, 0.2902, 0.2058], ["Si", 0.0979, 0.5943, 0.5023], ["Si", 0.6529, 0.2136, 0.6797], ["Ga", 0.4742, 0.9455, 0.4177], ["Ga", 0.2925, 0.7023, 0.798], ["O", 0.4173, 0.1426, 0.8246], ["Ga", 0.923, 0.4227, 0.3419], ["Ga", 0.8301, 0.6281, 0.4873], ["O", 0.6216, 0.7323, 0.8329], ["O", 0.1735, 0.9811, 0.8685], ["Si", 0.5432, 0.8932, 0.7092], ["O", 0.8505, 0.7003, 0.3142], ["Ga", 0.5539, 0.3142, 0.2501], ["Ga", 0.0409, 0.0855, 0.3456], ["O", 0.032, 0.4984, 0.5542], ["O", 0.4129, 0.4352, 0.4959], ["O", 0.8568, 0.2404, 0.3527], ["O", 0.4582, 0.8976, 0.2839], ["O", 0.6362, 0.5139, 0.6742], ["Si", 0.0532, 0.3707, 0.5344], ["O", 0.8117, 0.9895, 0.4631], ["Si", 0.8361, 0.1604, 0.8493], ["O", 0.8112, 0.4809, 0.378], ["O", 0.6075, 0.025, 0.3725], ["O", 0.4883, 0.8032, 0.5632], ["Si", 0.1993, 0.9355, 0.3766], ["Ga", 0.6612, 0.6423, 0.2974], ["O", 0.1016, 0.002, 0.3899], ["Ga", 0.2349, 0.3697, 0.4681], ["Ga", 0.375, 0.4436, 0.5675], ["Ga", 0.4588, 0.0571, 0.2975], ["Ga", 0.1699, 0.3414, 0.8084], ["O", 0.4182, 0.9881, 0.5391], ["O", 0.3718, 0.798, 0.7275], ["O", 0.0973, 0.7679, 0.3677], ["O", 0.5481, 0.8066, 0.6614], ["O", 0.2907, 0.0218, 0.3268], ["O", 0.3836, 0.3261, 0.2647], ["O", 0.186, 0.3517, 0.5487], ["O", 0.9186, 0.2227, 0.5209], ["O", 0.2488, 0.7275, 0.5119], ["Ga", 0.0591, 0.8557, 0.8129], ["Si", 0.5956, 0.8933, 0.265], ["O", 0.4161, 0.2056, 0.5079], ["O", 0.8788, 0.7526, 0.8277], ["Si", 0.3289, 0.0674, 0.542], ["O", 0.8883, 0.7583, 0.5344], ["Si", 0.208, 0.4388, 0.3568], ["O", 0.3207, 0.958, 0.4161], ["O", 0.9107, 0.4942, 0.2815], ["Ga", 0.2028, 0.0088, 0.6454], ["Si", 0.4656, 0.5817, 0.3751], ["Si", 0.4126, 0.8467, 0.5213], ["O", 0.1036, 0.497, 0.3624], ["O", 0.119, 0.728, 0.7894], ["O", 0.845, 0.0524, 0.6542], ["O", 0.5052, 0.4051, 0.5888], ["O", 0.1669, 0.9545, 0.5256], ["O", 0.4479, 0.8348, 0.8285], ["O", 0.6987, 0.2992, 0.7318], ["O", 0.1167, 0.09, 0.6811], ["O", 0.3565, 0.5533, 0.3283], ["O", 0.8207, 0.7242, 0.4267], ["O", 0.756, 0.2225, 0.8155], ["O", 0.9868, 0.6148, 0.4713], ["Si", 0.7575, 0.0779, 0.3449], ["Si", 0.6052, 0.865, 0.8171], ["O", 0.2013, 0.3098, 0.7453], ["O", 0.5663, 0.5217, 0.3515], ["O", 0.4998, 0.3229, 0.4229], ["O", 0.6717, 0.6058, 0.7632], ["Si", 0.9481, 0.1057, 0.492], ["O", 0.6038, 0.7604, 0.286], ["O", 0.1581, 0.0243, 0.7833], ["Ga", 0.2551, 0.1259, 0.2729], ["O", 0.3848, 0.5694, 0.6113], ["O", 0.5456, 0.2518, 0.654], ["O", 0.8415, 0.9926, 0.3634], ["O", 0.6697, 0.4642, 0.4962], ["O", 0.9919, 0.2205, 0.8303], ["O", 0.5718, 0.0452, 0.6915], ["Si", 0.8635, 0.6043, 0.2675], ["O", 0.1235, 0.4634, 0.4795], ["O", 0.1194, 0.6152, 0.7054], ["O", 0.8378, 0.2055, 0.9071], ["O", 0.6882, 0.5239, 0.2549], ["Si", 0.9082, 0.2121, 0.6719], ["O", 0.3186, 0.1122, 0.5976], ["O", 0.9558, 0.7145, 0.2247], ["O", 0.8054, 0.7884, 0.6901], ["O", 0.3488, 0.3274, 0.6674], ["Ga", 0.614, 0.3754, 0.3704], ["O", 0.6544, 0.5198, 0.8566], ["O", 0.4995, 0.8703, 0.4709], ["Si", 0.2452, 0.7635, 0.6853], ["O", 0.0724, 0.0515, 0.2813], ["O", 0.7992, 0.2596, 0.6488], ["O", 0.8946, 0.6293, 0.7222], ["Si", 0.7501, 0.6338, 0.7107], ["O", 0.3184, 0.4726, 0.4086], ["O", 0.6058, 0.8862, 0.2054], ["O", 0.3007, 0.7501, 0.6318], ["Si", 0.0136, 0.9083, 0.55], ["O", 0.2645, 0.265, 0.8422], ["Ga", 0.9247, 0.9476, 0.6609], ["O", 0.7276, 0.0394, 0.2866], ["H", 0.7614, 0.3511, 0.2134], ["H", 0.6089, 0.9635, 0.1876], ["H", 0.982, 0.8107, 0.232], ["H", 0.371, 0.398, 0.2806], ["H", 0.9192, 0.2954, 0.9134], ["H", 0.5558, 0.477, 0.8642], ["H", 0.4988, 0.2346, 0.8234], ["H", 0.1838, 0.9787, 0.9039]]}, "structure_after_r2scan": {"lattice_angstrom": [[11.0, 0.0, 0.0], [-5.5, 9.526, 0.0], [0.0, 0.0, 27.011]], "sites_fractional": [["Mo", 0.1816, 0.7286, 0.0486], ["S", 0.8479, 0.3963, 0.9917], ["S", 0.8483, 0.3956, 0.1067], ["Mo", 0.3484, 0.0617, 0.0486], ["S", 0.0147, 0.7283, 0.9906], ["S", 0.0156, 0.7298, 0.1059], ["Mo", 0.1816, 0.2286, 0.0486], ["S", 0.8471, 0.8953, 0.9908], ["S", 0.8483, 0.8948, 0.1066], ["Mo", 0.348, 0.5614, 0.0487], ["S", 0.0148, 0.2281, 0.9911], ["S", 0.0152, 0.2286, 0.1066], ["Mo", 0.514, 0.8941, 0.0495], ["S", 0.1813, 0.5616, 0.9908], ["S", 0.1814, 0.5619, 0.1065], ["Mo", 0.5147, 0.3948, 0.0487], ["S", 0.1818, 0.0618, 0.9906], ["S", 0.1814, 0.0616, 0.1063], ["Mo", 0.6811, 0.7282, 0.0489], ["S", 0.3484, 0.3953, 0.9908], ["S", 0.348, 0.3948, 0.1066], ["Mo", 0.848, 0.0618, 0.0489], ["S", 0.5147, 0.7286, 0.9911], ["S", 0.5139, 0.7266, 0.1067], ["Mo", 0.6808, 0.2286, 0.0489], ["S", 0.3488, 0.8948, 0.991], ["S", 0.3473, 0.8951, 0.1069], ["Mo", 0.8482, 0.5626, 0.049], ["S", 0.515, 0.2285, 0.9907], ["S", 0.5138, 0.228, 0.1066], ["Mo", 0.0145, 0.8952, 0.0483], ["S", 0.6814, 0.562, 0.991], ["S", 0.6812, 0.5616, 0.1068], ["Mo", 0.0149, 0.3951, 0.0488], ["S", 0.6791, 0.0596, 0.9919], ["S", 0.6815, 0.063, 0.1065], ["Si", 0.5032, 0.3601, 0.6493], ["O", 0.9476, 0.4363, 0.7743], ["O", 0.0667, 0.2793, 0.6571], ["Ga", 0.7629, 0.8464, 0.4188], ["O", 0.2157, 0.8857, 0.6876], ["Si", 0.1806, 0.2491, 0.6884], ["O", 0.0896, 0.1932, 0.4568], ["O", 0.3985, 0.1062, 0.2435], ["Si", 0.6982, 0.6429, 0.8212], ["O", 0.6241, 0.8824, 0.7623], ["Si", 0.436, 0.722, 0.6208], ["O", 0.5754, 0.7272, 0.398], ["O", 0.0307, 0.8943, 0.609], ["Ga", 0.9122, 0.6729, 0.3761], ["Si", 0.0051, 0.5879, 0.7503], ["O", 0.7214, 0.9828, 0.8534], ["O", 0.5774, 0.2454, 0.3185], ["O", 0.155, 0.2735, 0.3467], ["O", 0.8793, 0.1966, 0.729], ["Si", 0.2416, 0.0983, 0.8176], ["O", 0.2289, 0.512, 0.8147], ["Si", 0.8205, 0.2803, 0.7618], ["O", 0.9928, 0.0286, 0.5377], ["Si", 0.5131, 0.3524, 0.4817], ["O", 0.6645, 0.2606, 0.2118], ["Si", 0.1028, 0.5846, 0.5064], ["Si", 0.645, 0.1944, 0.6796], ["Ga", 0.4755, 0.9269, 0.4207], ["Ga", 0.2862, 0.688, 0.8018], ["O", 0.3887, 0.1164, 0.7975], ["Ga", 0.9234, 0.4114, 0.3451], ["Ga", 0.8352, 0.6193, 0.4861], ["O", 0.6144, 0.7211, 0.8395], ["O", 0.1813, 0.9651, 0.8633], ["Si", 0.536, 0.8774, 0.7144], ["O", 0.8525, 0.6872, 0.3103], ["Ga", 0.5542, 0.2993, 0.2507], ["Ga", 0.0475, 0.0803, 0.3496], ["O", 0.035, 0.4853, 0.5573], ["O", 0.417, 0.4291, 0.4976], ["O", 0.8618, 0.2317, 0.3588], ["O", 0.4644, 0.8909, 0.2887], ["O", 0.6268, 0.4886, 0.6805], ["Si", 0.0588, 0.3598, 0.5372], ["O", 0.816, 0.9802, 0.4651], ["Si", 0.8266, 0.1515, 0.8506], ["O", 0.8113, 0.4736, 0.3789], ["O", 0.6153, 0.0155, 0.3787], ["O", 0.4962, 0.8044, 0.5687], ["Si", 0.2012, 0.9246, 0.3789], ["Ga", 0.6635, 0.6346, 0.295], ["O", 0.1047, 0.992, 0.3934], ["Ga", 0.2403, 0.3639, 0.4688], ["Ga", 0.3781, 0.4333, 0.5698], ["Ga", 0.4578, 0.0471, 0.2997], ["Ga", 0.1591, 0.3239, 0.8078], ["O", 0.4248, 0.9835, 0.5374], ["O", 0.3637, 0.784, 0.7315], ["O", 0.0972, 0.7584, 0.368], ["O", 0.5437, 0.7888, 0.6675], ["O", 0.2928, 0.0154, 0.33], ["O", 0.3868, 0.3158, 0.2662], ["O", 0.1899, 0.3384, 0.5509], ["O", 0.9233, 0.2139, 0.5224], ["O", 0.2519, 0.7174, 0.5188], ["Ga", 0.0413, 0.8293, 0.815], ["Si", 0.603, 0.8937, 0.2663], ["O", 0.4192, 0.1987, 0.5065], ["O", 0.8645, 0.7264, 0.8338], ["Si", 0.3322, 0.0595, 0.5401], ["O", 0.89, 0.7548, 0.5311], ["Si", 0.2123, 0.4337, 0.3584], ["O", 0.3222, 0.9396, 0.4174], ["O", 0.9043, 0.4725, 0.2838], ["Ga", 0.2058, 0.0015, 0.6442], ["Si", 0.4703, 0.5771, 0.3747], ["Si", 0.4169, 0.8373, 0.5251], ["O", 0.106, 0.4899, 0.3641], ["O", 0.11, 0.7067, 0.7926], ["O", 0.8388, 0.0293, 0.6505], ["O", 0.5104, 0.3983, 0.5914], ["O", 0.1719, 0.9442, 0.5226], ["O", 0.439, 0.8214, 0.8331], ["O", 0.7017, 0.2895, 0.7293], ["O", 0.1119, 0.0758, 0.6792], ["O", 0.359, 0.5477, 0.3288], ["O", 0.8229, 0.7144, 0.4255], ["O", 0.746, 0.2025, 0.812], ["O", 0.9927, 0.6047, 0.4747], ["Si", 0.7622, 0.0698, 0.3493], ["Si", 0.5977, 0.8535, 0.8229], ["O", 0.1868, 0.2942, 0.7436], ["O", 0.571, 0.518, 0.3504], ["O", 0.4999, 0.3225, 0.4225], ["O", 0.6677, 0.6261, 0.7621], ["Si", 0.9536, 0.099, 0.4927], ["O", 0.6089, 0.7547, 0.2826], ["O", 0.1174, 0.9912, 0.7803], ["Ga", 0.2553, 0.1175, 0.2753], ["O", 0.3846, 0.5618, 0.6115], ["O", 0.5336, 0.2296, 0.6552], ["O", 0.8477, 0.9845, 0.366], ["O", 0.6739, 0.4564, 0.4958], ["O", 0.982, 0.2067, 0.8313], ["O", 0.5651, 0.0283, 0.6948], ["Si", 0.8586, 0.5807, 0.2657], ["O", 0.1315, 0.4569, 0.4827], ["O", 0.1092, 0.6104, 0.7044], ["O", 0.8226, 0.2117, 0.9053], ["O", 0.6838, 0.5069, 0.2545], ["Si", 0.8965, 0.1872, 0.6691], ["O", 0.3172, 0.1042, 0.5952], ["O", 0.953, 0.6692, 0.2196], ["O", 0.8089, 0.7624, 0.6811], ["O", 0.3405, 0.3126, 0.6662], ["Ga", 0.6144, 0.3692, 0.3702], ["O", 0.6317, 0.4908, 0.8485], ["O", 0.4966, 0.8472, 0.4738], ["Si", 0.243, 0.7573, 0.6877], ["O", 0.0742, 0.0468, 0.285], ["O", 0.7859, 0.233, 0.6464], ["O", 0.8797, 0.609, 0.7317], ["Si", 0.7442, 0.6208, 0.712], ["O", 0.3251, 0.4705, 0.4097], ["O", 0.616, 0.9043, 0.2068], ["O", 0.3022, 0.7418, 0.6352], ["Si", 0.0202, 0.9003, 0.548], ["O", 0.2522, 0.2392, 0.8377], ["Ga", 0.9246, 0.9303, 0.6574], ["O", 0.7333, 0.0352, 0.2909], ["H", 0.7631, 0.3172, 0.2193], ["H", 0.6299, 0.9903, 0.192], ["H", 0.9481, 0.7482, 0.2066], ["H", 0.3739, 0.3907, 0.279], ["H", 0.8733, 0.3124, 0.9081], ["H", 0.5308, 0.439, 0.8509], ["H", 0.4779, 0.1931, 0.8076], ["H", 0.1788, 0.9822, 0.8983]]}, "definitions": "The barrier for holes is the channel's valence edge less the insulator's, and that for electrons is the insulator's conduction edge less the channel's. By our own rule, the glass's valence edge passes over one filled level for every 20 anions, which in oxides usually puts it 0.2 to 0.7 eV under the highest, and with nitrogen can put it further. Its conduction edge passes over up to as many empty levels that are spread over fewer than ten atoms.", "run_times": ["r²SCAN and HSE06 on the channel in our DFT code, 2 runs (3 to 12 atoms): 8 to 30 s each on 16 vCPUs (AMD EPYC, Intel Xeon).", "melt, quench and vibrations of the glass with PET-MAD, 6 runs (112 atoms): 2,393 to 4,398 s each on 4 vCPUs (AMD EPYC).", "r²SCAN relaxation of the glass in our DFT code, 6 runs (112 atoms): 117 to 2,294 s each on 16 vCPUs (AMD EPYC, Intel Xeon).", "levels of the glass in our DFT code, once with HSE06 and twice with dielectric-dependent PBE0, 6 runs (112 atoms): 257 to 358 s each on 16 vCPUs (AMD EPYC).", "melt and quench of the film with PET-MAD, 16 runs (138 atoms): 972 to 2,376 s each on 4 vCPUs (AMD EPYC, Intel Xeon).", "relaxation of the sheet on the film with PET-MAD and D3, 16 runs (174 atoms): 334 to 1,632 s each on 4 vCPUs (AMD EPYC, Intel Xeon).", "r²SCAN+rVV10 relaxation of the stack in our DFT code, 16 runs (174 atoms): 50 to 188 s each on 16 vCPUs (AMD EPYC, Intel Xeon)."]}